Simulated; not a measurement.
{"subject": "A step of wet etching: the Si–N bond of Si(NH₂)₂F–NHSiH₃, attacked in water by F⁻, with 1 further water molecule", "context": "The cluster is a free molecule that stands for one site of silicon nitride, with no lattice to hold it. The etchant is met in ammonium fluoride and buffered HF. Clusters and etchants are crossed systematically, so this needn't be a workable etch, and one step's rate isn't a film's etch rate.", "cluster_smiles": "N[Si:1](N)(F)[NH:2][SiH3]", "etchant_smiles": "[F-:3]", "numbered_atoms": "1 is the centre, 2 leaves it, and 3 or an atom like it attacks. Protons on N, O, S and halogens are free to move, so the names are of the starting forms.", "total_charge": -1, "method": {"search": "A learned potential (OrbMol-v2), with a correction for the solvent that we fitted to DFT, searched at random for the complexes, intermediates and saddles, with protons passing directly or by way of the other molecules. It kept only paths on which the named etchant breaks the named bond, though a water may bind the centre too, and which leave the cluster's other bonds whole. So an attack by another of the molecules, on another bond or on a capping group may be faster. Most of that search ran on a quicker network that we taught to copy the potential, which then refined the lowest. All structures are closed shells, so no path by way of radicals, or of the solid's own electrons and holes, was searched.", "structures_and_vibrations": "B3LYP-D4 in PySCF, in a C-PCM continuum of water with SMD's radii (but at least 2 Å for metals), then converged the lowest candidates, followed each saddle downhill to both its ends by relaxations in short steps, and gave the vibrations, by differences of its forces. Its basis is def2-SVP on H to F, and def2-TZVP on heavier atoms without the main groups' f functions, with diffuse functions on N, chalcogens and halogens. Every structure, vibration and energy here is from DFT or beyond. ", "energies": "Final energies are single points by PySCF, in the def2-TZVPD basis with density fitting, in SMD's continuum of water at 25 °C, with SMD18's radii for Br and I and at least 2 Å for each metal. Elements past Kr have def2's scalar-relativistic core potentials, and there is no other relativity, no spin–orbit coupling and no counterpoise correction. The second continuum is C-PCM, with 1.2 times the van der Waals radii (1.32 Å for H, and at least 2.4 Å for metals) and no surface tensions. The values in a vacuum are on the same structures. There most ions with two or more negative charges don't bind their last electrons, which only the basis holds in. CCSD(T) is a composite estimate of its basis limit in a vacuum, with ωB97M-V's solvation energy added: Hartree–Fock in quadruple zeta, MP2's correlation extrapolated from triple and quadruple zeta (both by PySCF), and Psi4's DLPNO-CCSD(T) less its local MP2 in triple zeta, with its normal cut-offs, but for a tight one on pairs and looser ones on triples. The bases are jun-cc-pV(n+d)Z for H, B to F and Al to Cl, cc-pwCVnZ for the d block, and aug-cc-pwCVnZ less its highest diffuse shell for the heavier p block, with core potentials from Cu on. The d block's outer cores and the heavier p block's d shells are correlated, and other cores are frozen. On 14 small reactions of ours, the local approximation was 0.014 eV (0.6% of their mean size) from canonical CCSD(T) on average, and at most 0.04 eV (3%), and bound every complex a little too weakly.", "charges_and_bond_orders": "Charges, Wiberg's bond orders (both in intrinsic atomic orbitals) and frontier levels are ωB97M-V's in SMD. Atoms are numbered by their lines in that point's own structure, and angles are in degrees.", "free_energies": "A free energy adds to each method's energy the zero-point and thermal terms of a rigid rotor and harmonic oscillator, with Grimme's free-rotor entropy for soft modes, at 1 mol/L. Each state is the lowest arrangement that was found for it, with no symmetry number or entropy of conformers, so values are for one bond. Changes of conformer and of hydrogen bonds, the moves of protons away from an intermediate's centre or within the reactants' and products' complexes, and a metal's uptake of water are all taken to be fast.", "barriers_and_rates": "The barrier is the largest rise in free energy along the path, from the separate reactants, their complex, or any intermediate that is reached before that rise's top. B3LYP-D4, with estimated thermal terms, judges which minima off the path are so reached. But where such a minimum seemed deep enough to raise the barrier, and its way in lay within about 30 kJ/mol of that top, ωB97M-V at 25 °C settles it for all methods. Every method's barrier is along the path that is lowest by ωB97M-V, which needn't be its own lowest. Rates are Eyring's, with no tunnelling or recrossing. The continuum is that of pure water at 25 °C at every temperature, which is a rough stand-in for a hot or concentrated bath, and its own entropy is counted in the energy. Bringing molecules together costs a gas's entropy here, so a barrier from the separate reactants probably grows too fast with temperature, by roughly 15 kJ/mol in 100 K, and these rates give no reliable activation energy."}, "known_errors": "These calculations missed their check against measurements, in every method. On 31 measured rates of molecules in water, ωB97M-V's barriers are 13 kJ/mol (17%) off on average, which is over a hundredfold in rate. It orders 49 of 53 clearly different pairs of molecules' rates rightly, but its differences are about as far off as the measured ones are large. Against 19 etch rates of Si, Ge and their compounds, each taken as one site's barrier, it's 27 kJ/mol (30%) off, and orders only 16 of 21 clear pairs rightly, so it doesn't predict selectivities. Its 22 activation energies are 30 kJ/mol (51%) too low on average. No molecule tested an oxidation, fluoride's attack on Si, or any bond of Si or Ge but Si–O, and nothing tested HfO₂, ZrO₂, a low-k film or any III–V compound but AlN. For Si–N bonds, ωB97M-V's barriers are 38 kJ/mol (40%) too low on average against six etch rates of silicon nitride, and they wrongly make it faster than silica in dilute HF. The continuum alone hydrates a small ion too weakly, so with few waters the separate reactants lie too high, by tens of kJ/mol where there are none, and the levels above them are too low. The barrier can still be much higher, with so little water to carry a proton or hydrate the group that leaves. In our own tests, three new searches in place of the one, with an earlier and less thorough way of following them up, moved 102 barriers by 4 kJ/mol (6%) on average, 13 of them by over 10, and by at most 26. Converging and vibrating the structures again in a triple-zeta basis on every atom moved 21 smaller cases' barriers by 1.2 kJ/mol (1.4%) on average, and by at most 4. The forces leave out the grid's response. Adding it, on a finer grid, moved 34 structures' free energies by 0.3 kJ/mol on average (0.4% of a typical barrier), and by at most 3.", "separate_reactants": {"about": "The zero of every level is the cluster alone at 1 mol/L, and the etchant together with its waters at 1 mol/L, each in the continuum.", "cluster": {"centre": "Si2", "centre's_charge": 1.85, "centre's_neighbours": [{"atoms": "Si2–N5", "group": "NH(Si), which leaves", "length_ang": 1.715, "bond_order": 0.76, "charge": -1.21, "hydrogen_bonds_accepted": 0}, {"atoms": "Si2–N1", "group": "NH₂", "length_ang": 1.704, "bond_order": 0.82, "charge": -1.06, "hydrogen_bonds_accepted": 0, "angle_from_the_leaving_atom": 121}, {"atoms": "Si2–N3", "group": "NH₂", "length_ang": 1.691, "bond_order": 0.86, "charge": -1.05, "hydrogen_bonds_accepted": 0, "angle_from_the_leaving_atom": 106}, {"atoms": "Si2–F4", "group": "F", "length_ang": 1.635, "bond_order": 0.59, "charge": -0.6, "hydrogen_bonds_accepted": 0, "angle_from_the_leaving_atom": 104}], "highest_filled_eV": -9.524, "lowest_empty_eV": 0.815}, "etchant_with_its_waters": {"molecules": "F⁻ + H₂O", "highest_filled_eV": -10.599}}, "mechanism": "associative: the centre takes a new group, and the bond breaks afterwards", "lowest_path_found": [{"point": "the reactants' complex", "molecules": "Si₂H₈N₃F + F⁻ + H₂O", "free_energy_at_25_C_kJ_per_mol": {"ωB97M-V": 12.3, "PBE0-D3(BJ)": 10.3, "r²SCAN-D4": 7.0, "LC-ωPBE-D3(BJ)": 16.1, "CCSD(T)": 12.7, "ωB97M-V in C-PCM": 13.8}, "energy_without_thermal_terms_by_ωB97M-V_kJ_per_mol": -32.5, "centre": "Si2", "centre's_charge": 1.84, "centre's_neighbours": [{"atoms": "Si2–N5", "group": "NH(Si), which leaves", "length_ang": 1.697, "bond_order": 0.82, "charge": -1.23, "hydrogen_bonds_accepted": 0}, {"atoms": "Si2–N1", "group": "NH₂", "length_ang": 1.696, "bond_order": 0.85, "charge": -1.06, "hydrogen_bonds_accepted": 0, "angle_from_the_leaving_atom": 113}, {"atoms": "Si2–N3", "group": "NH₂", "length_ang": 1.717, "bond_order": 0.79, "charge": -1.03, "hydrogen_bonds_accepted": 1, "angle_from_the_leaving_atom": 114}, {"atoms": "Si2–F4", "group": "F", "length_ang": 1.646, "bond_order": 0.57, "charge": -0.6, "hydrogen_bonds_accepted": 0, "angle_from_the_leaving_atom": 102}]}, {"point": "saddle 1", "what": "Between the two ends of its descents, Si2–F7 forms.", "unstable_mode_per_cm": "95i", "that_mode_mostly_changes": ["Si2–F7"], "free_energy_at_25_C_kJ_per_mol": {"ωB97M-V": 24.3, "PBE0-D3(BJ)": 29.8, "r²SCAN-D4": 21.1, "LC-ωPBE-D3(BJ)": 32.4, "CCSD(T)": 26.8, "ωB97M-V in C-PCM": 25.7}, "energy_without_thermal_terms_by_ωB97M-V_kJ_per_mol": -15.5, "centre": "Si2", "centre's_charge": 1.84, "centre's_neighbours": [{"atoms": "Si2–N5", "group": "NH(Si), which leaves", "length_ang": 1.717, "bond_order": 0.76, "charge": -1.21, "hydrogen_bonds_accepted": 0}, {"atoms": "Si2–N1", "group": "NH₂", "length_ang": 1.715, "bond_order": 0.81, "charge": -1.06, "hydrogen_bonds_accepted": 0, "angle_from_the_leaving_atom": 113}, {"atoms": "Si2–N3", "group": "NH₂", "length_ang": 1.716, "bond_order": 0.81, "charge": -1.06, "hydrogen_bonds_accepted": 0, "angle_from_the_leaving_atom": 120}, {"atoms": "Si2–F4", "group": "F", "length_ang": 1.653, "bond_order": 0.56, "charge": -0.61, "hydrogen_bonds_accepted": 0, "angle_from_the_leaving_atom": 101}, {"atoms": "Si2–F7", "group": "F", "length_ang": 2.636, "bond_order": 0.09, "charge": -0.78, "hydrogen_bonds_accepted": 1, "angle_from_the_leaving_atom": 75}], "other_imaginary_modes_counted_as_real_per_cm": ["13i"]}, {"point": "intermediate 1", "what": "an adduct", "molecules": "Si₂H₈N₃F₂⁻ + H₂O", "free_energy_at_25_C_kJ_per_mol": {"ωB97M-V": -26.1, "PBE0-D3(BJ)": -20.3, "r²SCAN-D4": -30.2, "LC-ωPBE-D3(BJ)": -17.8, "CCSD(T)": -27.9, "ωB97M-V in C-PCM": -27.6}, "energy_without_thermal_terms_by_ωB97M-V_kJ_per_mol": -80.0, "centre": "Si2", "centre's_charge": 1.83, "centre's_neighbours": [{"atoms": "Si2–N5", "group": "NH(Si), which leaves", "length_ang": 1.753, "bond_order": 0.7, "charge": -1.19, "hydrogen_bonds_accepted": 0}, {"atoms": "Si2–N1", "group": "NH₂", "length_ang": 1.77, "bond_order": 0.69, "charge": -1.01, "hydrogen_bonds_accepted": 1, "angle_from_the_leaving_atom": 116}, {"atoms": "Si2–N3", "group": "NH₂", "length_ang": 1.737, "bond_order": 0.78, "charge": -1.05, "hydrogen_bonds_accepted": 0, "angle_from_the_leaving_atom": 121}, {"atoms": "Si2–F4", "group": "F", "length_ang": 1.762, "bond_order": 0.43, "charge": -0.67, "hydrogen_bonds_accepted": 0, "angle_from_the_leaving_atom": 88}, {"atoms": "Si2–F7", "group": "F", "length_ang": 1.745, "bond_order": 0.45, "charge": -0.68, "hydrogen_bonds_accepted": 0, "angle_from_the_leaving_atom": 91}]}, {"point": "saddle 2", "what": "Between the two ends of its descents, Si2–N5 breaks and H13 moves from O8 to N5.", "unstable_mode_per_cm": "89i", "that_mode_mostly_changes": ["Si2–N5"], "free_energy_at_25_C_kJ_per_mol": {"ωB97M-V": 59.8, "PBE0-D3(BJ)": 66.0, "r²SCAN-D4": 54.4, "LC-ωPBE-D3(BJ)": 74.1, "CCSD(T)": 60.0, "ωB97M-V in C-PCM": 71.3}, "energy_without_thermal_terms_by_ωB97M-V_kJ_per_mol": 19.6, "centre": "Si2", "centre's_charge": 1.92, "centre's_neighbours": [{"atoms": "Si2–N5", "group": "NH₂(Si), which leaves", "length_ang": 2.92, "bond_order": 0.07, "charge": -1.04, "hydrogen_bonds_accepted": 0}, {"atoms": "Si2–N1", "group": "NH₂", "length_ang": 1.695, "bond_order": 0.84, "charge": -1.06, "hydrogen_bonds_accepted": 0, "angle_from_the_leaving_atom": 78}, {"atoms": "Si2–N3", "group": "NH₂", "length_ang": 1.679, "bond_order": 0.88, "charge": -1.09, "hydrogen_bonds_accepted": 0, "angle_from_the_leaving_atom": 79}, {"atoms": "Si2–F4", "group": "F", "length_ang": 1.634, "bond_order": 0.59, "charge": -0.61, "hydrogen_bonds_accepted": 0, "angle_from_the_leaving_atom": 176}, {"atoms": "Si2–F7", "group": "F", "length_ang": 1.624, "bond_order": 0.59, "charge": -0.59, "hydrogen_bonds_accepted": 0, "angle_from_the_leaving_atom": 76}]}, {"point": "the products' complex", "molecules": "SiH₅N₂OF₂⁻ + SiH₅N", "free_energy_at_25_C_kJ_per_mol": {"ωB97M-V": -43.7, "PBE0-D3(BJ)": -34.7, "r²SCAN-D4": -46.6, "LC-ωPBE-D3(BJ)": -33.0, "CCSD(T)": -45.3, "ωB97M-V in C-PCM": -46.1}, "energy_without_thermal_terms_by_ωB97M-V_kJ_per_mol": -96.6, "centre": "Si2", "centre's_charge": 1.86, "centre's_neighbours": [{"atoms": "Si2–N5", "group": "NH₂(Si), which leaves", "length_ang": 3.88, "bond_order": 0, "charge": -1.06, "hydrogen_bonds_accepted": 0}, {"atoms": "Si2–N1", "group": "NH₂", "length_ang": 1.745, "bond_order": 0.73, "charge": -1.04, "hydrogen_bonds_accepted": 1}, {"atoms": "Si2–N3", "group": "NH₂", "length_ang": 1.732, "bond_order": 0.77, "charge": -1.05, "hydrogen_bonds_accepted": 0}, {"atoms": "Si2–F4", "group": "F", "length_ang": 1.736, "bond_order": 0.45, "charge": -0.68, "hydrogen_bonds_accepted": 0}, {"atoms": "Si2–F7", "group": "F", "length_ang": 1.757, "bond_order": 0.44, "charge": -0.69, "hydrogen_bonds_accepted": 0}, {"atoms": "Si2–O8", "group": "OH", "length_ang": 1.702, "bond_order": 0.66, "charge": -0.94, "hydrogen_bonds_accepted": 0}]}], "barrier": {"at_25_C_kJ_per_mol": {"ωB97M-V": 85.9, "PBE0-D3(BJ)": 86.3, "r²SCAN-D4": 84.6, "LC-ωPBE-D3(BJ)": 91.9, "CCSD(T)": 87.9, "ωB97M-V in C-PCM": 98.8}, "range_over_the_methods_kJ_per_mol": 14.2, "that_range_as_percent_of_ωB97M-V's_barrier": 17, "by_ωB97M-V_it_runs": "from intermediate 1 to saddle 2", "its_parts_by_ωB97M-V_kJ_per_mol": {"energy_in_a_vacuum": 146.0, "the_continuum": -46.3, "zero_point_energy": -9.8, "thermal_enthalpy": 1.9, "minus_T_times_entropy": -5.7}, "the_same_rise_by_the_structures'_B3LYP-D4_kJ_per_mol": 84.5}, "rates": [{"celsius": 25, "barrier_by_ωB97M-V_kJ_per_mol": 85.9, "log10_of_the_rate_per_second_with_1_mol_per_L_of_etchant": {"ωB97M-V": -2.3, "PBE0-D3(BJ)": -2.3, "r²SCAN-D4": -2.0, "LC-ωPBE-D3(BJ)": -3.3, "CCSD(T)": -2.6, "ωB97M-V in C-PCM": -4.5}, "log10_of_the_dilute_rate_constant_from_the_separate_reactants_by_ωB97M-V_L_per_mol_s": 2.3}, {"celsius": 80, "barrier_by_ωB97M-V_kJ_per_mol": 85.0, "log10_of_the_rate_per_second_with_1_mol_per_L_of_etchant": {"ωB97M-V": 0.3, "PBE0-D3(BJ)": 0.2, "r²SCAN-D4": 0.5, "LC-ωPBE-D3(BJ)": -0.6, "CCSD(T)": 0.0, "ωB97M-V in C-PCM": -1.6}}], "net_reaction": {"about": "That bond's reaction with the neutral reagent, between separate molecules in the continuum with no explicit water, each at 1 mol/L but for water, which is pure. Against eight measured equilibria, ωB97M-V's net reactions are 28 kJ/mol (109%) too favourable for the four in which HF replaces a borate's OH, and 6 (47%) off on average for the rest. Against the NBS tables (Wagman et al., J. Phys. Chem. Ref. Data 11, Suppl. 2, 1982), ωB97M-V in SMD hydrates a lone HF 14 kJ/mol (43%) too weakly, and a water 4 kJ/mol (16%) too strongly, which by itself makes the side with HF too high.", "smiles": "F + N[Si](N)(F)N[SiH3] >> N[SiH3] + N[Si](N)(F)F", "free_energy_at_25_C_kJ_per_mol": {"ωB97M-V": -77.1, "PBE0-D3(BJ)": -72.6, "r²SCAN-D4": -81.5, "LC-ωPBE-D3(BJ)": -72.2, "CCSD(T)": -76.4, "ωB97M-V in C-PCM": -78.3}, "energy_without_thermal_terms_by_ωB97M-V_kJ_per_mol": -70.9}, "other_saddles_or_held_points": {"about": "These are the structures' own B3LYP-D4 energies, with no thermal terms, above the reactants' complex. None is on the paths above.", "list": [{"between": ["the reactants' complex", "an adduct"], "is_a_saddle": true, "energy_kJ_per_mol": 35.9, "changing_bonds_ang": ["Si–O 2.45", "F–H 1.44", "O–H 1.03"]}, {"between": ["an adduct", "an adduct"], "is_a_saddle": true, "energy_kJ_per_mol": 52.2, "changing_bonds_ang": ["Si–F 2.48"]}, {"between": ["an adduct", "an adduct"], "is_a_saddle": true, "energy_kJ_per_mol": 54.9, "changing_bonds_ang": ["N–H 2.26", "N–H 2.13"]}, {"between": ["intermediate 1", "an adduct"], "is_a_saddle": true, "energy_kJ_per_mol": 75.0, "changing_bonds_ang": ["Si–O 2.56"]}, {"between": ["the products' complex", "an adduct"], "is_a_saddle": true, "energy_kJ_per_mol": 82.7, "changing_bonds_ang": ["Si–N 2.90"]}, {"between": ["the products' complex", "an adduct"], "is_a_saddle": true, "energy_kJ_per_mol": 85.4, "changing_bonds_ang": ["Si–N 2.01", "Si–F 2.38"]}, {"between": ["intermediate 1", "an adduct"], "is_a_saddle": true, "energy_kJ_per_mol": 87.4, "changing_bonds_ang": ["N–H 1.18", "O–H 1.37"]}]}, "starts_in_the_search": 9753, "series": ["Si–NHSiH₃, with NH₂ or F on the centre, in which what changes is the number of F groups on the centre", "Si(NH₂)₂F–NHSiH₃ with each etchant"], "structures_ang": {"the separate cluster": ["N 1.978 -0.869 -0.623", "Si 0.960 0.347 0.002", "N 0.680 -0.005 1.632", "F 1.819 1.703 -0.305", "N -0.572 0.676 -0.695", "Si -2.114 -0.007 -0.296", "H 1.685 -1.843 -0.571", "H 2.507 -0.700 -1.476", "H 1.382 -0.459 2.212", "H -0.009 0.494 2.191", "H -0.570 1.290 -1.511", "H -3.070 0.368 -1.366", "H -2.635 0.493 1.004", "H -2.042 -1.488 -0.196"], "the reactants' complex": ["N -0.597 2.139 -0.346", "Si 0.219 0.700 -0.721", "N -0.807 -0.194 -1.768", "F 1.647 0.996 -1.485", "N 0.720 -0.168 0.649", "Si 2.297 -0.676 1.125", "F -1.367 -1.000 2.231", "O -2.788 -1.320 0.117", "H -1.156 2.634 -1.038", "H -0.234 2.774 0.361", "H -0.423 -1.034 -2.201", "H -1.350 0.322 -2.462", "H -0.054 -0.481 1.282", "H 2.176 -1.387 2.422", "H 2.930 -1.600 0.144", "H 3.236 0.466 1.298", "H -2.188 -0.962 -0.573", "H -2.260 -1.210 0.966"], "saddle 1": ["N -0.816 0.054 -1.604", "Si 0.414 0.323 -0.440", "N 1.688 -0.827 -0.430", "F 1.222 1.638 -1.030", "N -0.192 0.957 1.036", "Si -0.200 2.567 1.644", "F -0.791 -1.704 0.739", "O -0.800 -3.517 -1.013", "H -0.519 -0.286 -2.519", "H -1.601 -0.509 -1.280", "H 2.604 -0.507 -0.119", "H 1.466 -1.724 -0.003", "H -0.639 0.231 1.598", "H 1.164 3.086 1.937", "H -0.821 3.529 0.693", "H -0.980 2.580 2.908", "H -0.794 -2.777 -0.317", "H -0.406 -3.115 -1.800"], "intermediate 1": ["N -0.095 1.823 -0.455", "Si 0.548 0.197 -0.727", "N 2.029 -0.100 -1.586", "F 1.443 0.307 0.787", "N -0.365 -1.129 -0.033", "Si -0.155 -1.818 1.522", "F -0.363 0.084 -2.211", "O -2.507 1.452 0.856", "H 0.469 2.427 0.143", "H -0.353 2.339 -1.295", "H 2.067 0.002 -2.596", "H 2.924 0.109 -1.153", "H -1.072 -1.553 -0.629", "H 1.191 -2.408 1.764", "H -0.418 -0.882 2.651", "H -1.139 -2.932 1.654", "H -2.577 0.488 0.920", "H -1.627 1.594 0.387"], "saddle 2": ["N 0.717 1.698 1.438", "Si -0.242 0.323 1.689", "N 0.338 -1.251 1.625", "F -0.679 0.545 3.249", "N 0.421 0.088 -1.145", "Si -0.842 0.749 -2.111", "F -1.688 0.395 0.952", "O 0.784 -2.717 -0.805", "H 0.544 2.535 1.993", "H 1.085 1.922 0.520", "H 0.898 -1.596 2.402", "H 0.498 -1.786 0.748", "H 0.514 -0.952 -1.124", "H -1.177 2.124 -1.656", "H -2.034 -0.124 -1.977", "H -0.531 0.857 -3.568", "H 0.048 -3.317 -0.992", "H 1.348 0.505 -1.241"], "the products' complex": ["N 1.238 0.859 -1.099", "Si -0.115 -0.056 -1.714", "N -1.308 -0.782 -0.689", "F -1.066 1.393 -1.820", "N 0.784 0.757 1.971", "Si -0.488 -0.141 2.697", "F 0.843 -1.526 -1.631", "O -0.282 -0.247 -3.397", "H 1.263 1.863 -1.260", "H 2.170 0.460 -1.164", "H -2.030 -0.221 -0.249", "H -1.103 -1.624 -0.162", "H 0.896 0.767 0.946", "H -1.805 0.399 2.276", "H -0.512 -1.607 2.414", "H -0.355 0.013 4.171", "H 1.698 0.733 2.422", "H 0.172 -1.040 -3.712"]}, "run_times": ["search by a learned potential (OrbMol-v2) plus a model of solvation, 2 runs (14 to 18 atoms): 185 to 1,119 s each on 16 vCPUs (AMD EPYC).", "convergence of saddles, with the descents to their ends, by B3LYP-D4 in C-PCM water, in PySCF, 10 runs (18 atoms): 190 to 441 s each on 8 vCPUs (AMD EPYC, Intel Xeon).", "relaxation of the lowest candidates by B3LYP-D4 in C-PCM water, in PySCF, 5 runs (18 atoms): 24 to 310 s each on 8 vCPUs (AMD EPYC, Intel Xeon).", "vibrations by B3LYP-D4 in C-PCM water, in PySCF, 6 runs (14 to 18 atoms): 147 to 343 s each on 16 vCPUs (AMD EPYC, Intel Xeon).", "def2-TZVPD single points in PySCF, in four functionals in SMD water, and in ωB97M-V also in C-PCM and a vacuum, 14 runs (2 to 18 atoms): 11 to 381 s each on 4 vCPUs (AMD EPYC, Intel Xeon).", "relaxation of the lowest candidates by B3LYP-D4 in C-PCM water, in PySCF, 5 runs (2 to 14 atoms): 12 to 169 s each on 4 vCPUs (AMD EPYC, Intel Xeon).", "search by a learned potential (OrbMol-v2) plus a model of solvation, 4 runs (2 to 9 atoms): 11 to 204 s each on 4 vCPUs (AMD EPYC).", "vibrations by B3LYP-D4 in C-PCM water, in PySCF, 4 runs (2 to 9 atoms): 7 to 103 s each on 4 vCPUs (AMD EPYC)."]}